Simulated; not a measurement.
{"formula": "C14H19N3O3", "space_group": "P-1", "property": "band gap", "method": {"name": "HSE06, without phonons or spin–orbit coupling, but for the values that name the coupling", "program": "dft", "known_error": "In our tests on crystals of molecules or rare-gas atoms, HSE06's gap was 2 to 4.6 eV narrower than our G₀W₀'s and 3.8 narrower than one measured band gap, though 0.3 above one edge of absorption."}, "notes": ["Coordinates of k are in the reciprocal axes of the conventional cell."], "values": {"band_gap_eV": 4.26, "gap_type": "indirect", "valence_top_at": "zone-boundary point k = (0.5, 0, 0)", "conduction_bottom_at": "zone-boundary point k = (0, 0.5, 0)", "least_direct_gap_eV": 4.29, "least_direct_gap_at": "zone-boundary point k = (0, 0.5, 0)", "band_gap_with_spin_orbit_eV": 4.26}, "structure": {"cell": {"a": 7.374, "b": 8.368, "c": 11.727, "alpha": 73.66, "beta": 85.03, "gamma": 73.99}, "sites": [["C", "2i", 0.0458, 0.305, 0.1571], ["C", "2i", 0.055, 0.4155, 0.2367], ["C", "2i", 0.1331, 0.8711, 0.6864], ["C", "2i", 0.1002, 0.8952, 0.8994], ["C", "2i", 0.1187, 0.8581, 0.3504], ["C", "2i", 0.1251, 0.7733, 0.8192], ["C", "2i", 0.271, 0.9651, 0.8978], ["C", "2i", 0.308, 0.6294, 0.853], ["C", "2i", 0.3127, 0.3641, 0.5721], ["C", "2i", 0.3236, 0.7811, 0.3778], ["C", "2i", 0.4076, 0.2085, 0.5469], ["C", "2i", 0.4193, 0.6279, 0.3506], ["C", "2i", 0.4494, 0.8179, 0.9321], ["C", "2i", 0.4802, 0.6982, 0.851], ["H", "2i", -0.0449, 0.6219, 0.936], ["H", "2i", -0.0273, 1.001, 0.8747], ["H", "2i", 0.0216, 0.6485, 0.2404], ["H", "2i", 0.077, 0.8216, 0.9903], ["H", "2i", 0.1747, 0.1994, 0.172], ["H", "2i", 0.1399, 0.0783, 0.3804], ["H", "2i", 0.1826, 0.7787, 0.6335], ["H", "2i", 0.2304, 0.952, 0.6726], ["H", "2i", 0.1655, 0.4233, 0.5494], ["H", "2i", 0.2457, 0.0472, 0.9585], ["H", "2i", 0.2893, 0.0489, 0.8095], ["H", "2i", 0.2888, 0.5518, 0.9435], ["H", "2i", 0.3298, 0.5445, 0.7946], ["H", "2i", 0.3364, 0.1432, 0.5047], ["H", "2i", 0.3467, 0.5622, 0.3094], ["H", "2i", 0.396, 0.411, 0.1213], ["H", "2i", 0.4288, 0.1304, 0.0707], ["H", "2i", 0.4359, 0.7432, 0.0244], ["H", "2i", 0.5103, 0.7673, 0.7599], ["O", "2i", 0.0115, 0.5833, 0.1826], ["O", "2i", 0.0219, 0.7756, 0.3218], ["O", "2i", 0.0997, 0.3569, 0.3412], ["N", "2i", 0.0503, 1.0198, 0.3576], ["N", "2i", 0.3981, 0.4444, 0.6251], ["N", "2i", 0.4116, 0.8653, 0.4268]], "relaxed_in": "r²SCAN+rVV10", "starting_structure": "a measured one from the Crystallography Open Database"}, "ground_state": {"method": "r²SCAN+rVV10", "program": "dft", "energy_above_hull_meV_per_atom": 152, "band_gap_eV": 3.06, "magnetic_order": "none"}, "notes_on_the_results": {"notes": ["Spin–orbit coupling doesn't change the gap in r²SCAN on this structure, and so is taken not to change HSE06's.", "The remaining notes are on the crystal's structure and ground state.", "Its volume ends 7% smaller than in the measured structure from which it began. The calculation leaves out thermal and zero-point expansion."]}, "run_times": {"this_property": ["HSE06 single point with band energies (78 atoms, 12 k-points, bands at 6 k-points): 43 s on 32 vCPUs (Intel Xeon).", "r²SCAN single point, 2 runs (78 atoms): 11 s (18 k-points) and 45 s (60 k-points) on 16 vCPUs (Intel Xeon).", "r²SCAN single point with band energies, 3 runs (78 atoms, 18 k-points): from 15 s (bands at 15 k-points) to 89 s (bands at 95 k-points) on 16 vCPUs, summing to 2.0 min.", "r²SCAN+SOC single point with band energies (78 atoms, 18 k-points, with a search for the band edges over many further k-points): 47 s on 16 vCPUs (Intel Xeon).", "Together these used 83 vCPU-minutes.", "Of these, the runs added for a study of the band edges with spin–orbit coupling (methods run: r²SCAN, r²SCAN+SOC) used 60 vCPU-minutes.", "A calculation may also rest on runs that weren't added for it."]}}